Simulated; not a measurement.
{"formula": "CuZn3InS5", "space_group": "P1", "property": "point defect", "of": {"defect": "Nd on In's site", "site": ["In", "1a", 0.9978, 0.5984, 0.1997]}, "method": {"name": "r²SCAN supercell at one k-point, searched from several starting structures in PBEsol, corrected for its size, and set against HSE06's band edges, with the 4f electrons of Nd held in the core, as many as Nd³⁺ has", "program": "VASP 6.6.1, with our DFT code for the band edges and the permittivity, and pydefect 0.10.1 for the correction", "known_error": "This sort of defect wasn't checked systematically, but donors' levels deeper than 0.1 eV were 0.4 eV from measured ones on average, and anion vacancies' 0.6 eV; any level at which the 4f shell of Nd gains or loses an electron is missing, and so is any charge that needs one; formation energies were 0.5 eV off for Schottky and Frenkel pairs, nearly all in halides, and a like calculation of neutral oxygen vacancies was 0.8 eV off."}, "notes": ["The 4f electrons of Nd are held in the core, so any band edge, level or trapping that they would bring is left out.", "An electron that might trap itself beside it wasn't sought. Only the nearest neighbours are listed, so longer bonds may be left out.", "The remaining notes are on the crystal's structure and ground state.", "r²SCAN puts Cu's and Ag's filled d levels too high, so such a compound's gap is typically 0.6 to 1.1 eV too narrow, and can close."], "caution": "Some of these results are doubtful; see the notes after them.", "values": {"host_band_gap_eV": 2.18, "stable_charges": [0], "transition_levels": [], "formation_energy_with_fermi_level_at_valence_band_top_eV": {"0": 1.2, "-1": 3.94, "-2": 6.36}, "formation_energy_with_fermi_level_in_mid_gap_eV": 1.2, "growth_for_these_energies": {"favours_the_defect": "most", "chemical_potentials_from_elements_at_0_K_eV": {"Nd": -4.72, "In": -0.83}, "in_equilibrium_with": ["the phases into which the crystal would decompose, in its place", "solid CuInS₂ from the Materials Project", "solid NdCuS₂ from the Materials Project"]}}, "structure": {"cell": {"a": 6.321, "b": 6.658, "c": 10.172, "alpha": 109.11, "beta": 90.02, "gamma": 89.97}, "sites": [["Cu", "1a", 0, 0, 0], ["Cu", "1a", 0.4993, 0.8712, 0.3973], ["Zn", "1a", 0.0033, 0.2028, 0.4015], ["Zn", "1a", 0.4972, 0.265, 0.2067], ["Zn", "1a", 0.496, 0.4629, 0.5892], ["Zn", "1a", 0.4987, 0.6697, 0.0017], ["Zn", "1a", 0.9903, 0.4022, 0.7944], ["Zn", "1a", 0.9972, 0.7995, 0.598], ["In", "1a", 0.499, 0.0616, 0.7994], ["In", "1a", 0.9978, 0.5984, 0.1997], ["S", "1a", 0.3627, 0.9988, 0.0099], ["S", "1a", 0.3657, 0.4143, 0.7971], ["S", "1a", 0.3674, 0.7907, 0.5868], ["S", "1a", 0.3694, 0.1957, 0.3999], ["S", "1a", 0.3907, 0.6001, 0.2006], ["S", "1a", 0.8624, 0.88, 0.4077], ["S", "1a", 0.8675, 0.2478, 0.1984], ["S", "1a", 0.8677, 0.6714, 0.9895], ["S", "1a", 0.8672, 0.4698, 0.5974], ["S", "1a", 0.8913, 0.0678, 0.8014]], "relaxed_in": "r²SCAN", "starting_structure": "a calculated one from the Materials Project"}, "ground_state": {"method": "r²SCAN", "program": "our DFT code", "energy_above_hull_meV_per_atom": 11, "magnetic_order": "none"}, "notes_on_the_results": {"notes": ["Charges from +2 to −2 were calculated, in a supercell of 80 atoms whose images lie 12.0 Å apart. There, at one mean-value k-point, away from Γ, VASP relaxed 19 defect structures with PBEsol, and then, with r²SCAN, the best at each charge that the defect held. A relaxation stops, often at its first step in the second functional, once it is predicted to gain under 4 meV more in the first or 8 meV in the second, and that gain is counted. One that runs out of steps may have up to 50 meV left. The size correction (after Kumagai and Oba) uses a static permittivity of 8.9 to 9.6 by axis. Of two sites it is on the one that is lowest at a charge of 0, by 0.05 eV in PBEsol. Its other charges were started only there, and on another site its levels may differ.", "Aligned by the mean electrostatic potential, HSE06's valence-band top lies 0.68 eV below r²SCAN's, and its conduction-band bottom 0.17 eV above r²SCAN's, whose gap is 1.33 eV with the supercell's settings. Unless it is said below, a deep level stays put while those edges move, so its depth changes by that edge's shift.", "The defect is neutral at every Fermi level, with no level in the gap.", "At a charge of 0, it has 4 S at 2.68 to 2.71 Å, where In had 4 S at 2.48 Å.", "These energies put the crystal 11 meV per atom above its competing phases of other formulas, which is within the functional's error, so it is taken as level with them, which narrows the chemical potentials' range or fixes them.", "With the Fermi level at the valence-band top, the formation energy is 2.23 eV at a charge of +2. By these runs that charge is never stable, and in a larger cell the defect may not keep it."]}, "run_times": {"this_property": ["Our DFT code, r²SCAN single point (20 atoms, 24 k-points): 15 s on 4 vCPUs (AMD EPYC 9R45).", "Our DFT code, HSE06 single point (20 atoms, 36 k-points): 3.3 min on 32 vCPUs (AMD EPYC).", "Our DFT code, r²SCAN single point with band energies (20 atoms, 75 k-points, bands at 4 k-points): 21 s on 16 vCPUs (AMD EPYC).", "Our DFT code, r²SCAN DFPT Γ-point phonons, permittivity and Born charges with their ground state (20 atoms, 60 k-points, further k-points of its own for the field's response): 7.4 min on 16 vCPUs (AMD EPYC).", "pydefect, finite-size charge corrections, 17 runs: 1 to 3 s each on 4 vCPUs, summing to 38 s.", "Its runs, timed or not, include those on the perfect crystal, and any on an element, but not those behind its hull of competing phases."]}}